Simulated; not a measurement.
{"formula": "Na2PbNiF6", "space_group": "C2/m", "property": "relaxed structure and formation energy", "method": {"name": "r²SCAN+U (U = 2.4 eV on Ni)", "program": "dft", "known_error": "On oxides and halides with a U in our tests, it missed measured formation enthalpies by 0.03 eV per atom and volumes by 1% on average. Its competing phases and elements may have used any of our builds. Put on one zero, their energies agreed within 0.13 meV per atom in nine of ten, but about one magnetic run in fifty ended in another state."}, "notes": ["A learned potential took the relaxation's first steps, and DFT finished it. No distortion of lower symmetry was looked for, except any that an order of spins or orbitals brings, so the crystal may be unstable against one.", "The values with spin–orbit coupling rest on a further run, with no atom moved and the spins started along c. All the others leave it out. In our tests on four compounds of Pb, formation energies lay 0.12 eV per atom below measured enthalpies on average without the coupling, and 0.03 below with it.", "The hull is built from a list of measured and predicted phases of these elements, in the same method. Most of those were relaxed by a learned potential and then loosely by DFT, which in a few left the potential's cell as it was.", "The energies of the metals with a U, and of O₂, F₂ and Cl₂, each have a shift that is fitted to measured formation enthalpies.", "In our tests on fluorides of Cr and Co, the method favoured the metal's higher valence by about 0.2 eV per metal atom, which bears on the energy above the hull.", "A label such as F1 counts that element's sites, in the structure's order.", "The formation energy is relative to bcc Na, fcc Pb, Ni's fitted energy and F₂'s fitted energy.", "Our list of phases has no other structure of this formula, so none was compared.", "Its gap is called direct or indirect in the zone of the magnetic cell, which is twice as large as the crystal's primitive cell and folds its bands.", "In our tests on five chlorides and bromides, the gap in r²SCAN with a U was up to 1.5 eV too narrow. We have tested no fluoride, whose gap may be several eV too narrow.", "With spin–orbit coupling a gap in r²SCAN+U is usually too narrow, so it needn't be nearer the real one than the gap without.", "r²SCAN+U can choose the wrong magnetic order, or give one to a crystal that really has none."], "values": {"formation_energy_eV_per_atom": -2.591, "energy_above_hull_meV_per_atom": 79, "band_gap_eV": 4.56, "gap_is_direct": true, "least_direct_gap_eV": 4.56, "density_g_per_cm3": 4.94, "volume_Å3_per_atom": 14.32, "magnetic_order": "antiferromagnetic", "kind_of_order_is_decided_in_this_method": true, "net_moment_μB_per_formula_unit": 0.0, "formation_energy_with_spin_orbit_eV_per_atom": -2.554, "band_gap_with_spin_orbit_eV": 4.25, "dimensions_of_bonding": 3, "is_polar": false, "nearest_neighbours_Å": {"Ni–F": 1.99, "Na–F": 2.27, "Pb–F": 2.41}, "neighbours": {"Na": "5 F (1 at 2.27 and 4 at 2.34 Å) [distorted NaF₅ square pyramid]", "Pb": "6 F (4 at 2.41 and 2 at 2.49 Å) [PbF₆ octahedron, angles 82 to 98°]", "Ni": "6 F (4 at 1.99 and 2 at 2.06 Å) [NiF₆ octahedron]", "F1": "1 Ni at 2.06 Å, 1 Na at 2.27 Å and 1 Pb at 2.49 Å", "F2": "1 Ni at 1.99 Å, 2 Na at 2.34 Å and 1 Pb at 2.41 Å"}, "shortest_distances_of_other_pairs_Å": {"Na–Ni": 3.26, "Na–Pb": 3.43, "Na–Na": 3.8}, "lowest_mixture_of_other_formulas": [{"formula": "NaNiF3", "space_group": "Pnma", "share_of_atoms": 0.4, "formation_energy_eV_per_atom": -2.61, "structure_is_from": "the Materials Project"}, {"formula": "PbF2", "space_group": "Fm-3m", "share_of_atoms": 0.3, "formation_energy_eV_per_atom": -2.571, "structure_is_from": "the Materials Project"}, {"formula": "Na6NiF8", "space_group": "Fm-3m", "share_of_atoms": 0.3, "formation_energy_eV_per_atom": -2.846, "structure_is_from": "Alexandria"}], "energy_above_that_mixture_meV_per_atom": 79}, "structure": {"cell": {"a": 9.857, "b": 5.971, "c": 5.772, "beta": 122.53}, "sites": [["Na", "4i", 0.2483, 0, 0.702], ["Pb", "2a", 0, 0, 0], ["Ni", "2d", 0, 0.5, 0.5], ["F", "4i", 0.2847, 0, 0.1253], ["F", "8j", 0.0861, 0.2651, 0.3672]], "relaxed_in": "r²SCAN+U (U = 2.4 eV on Ni)", "before_relaxation": {"source": "a calculated one from the Alexandria database", "space_group": "C2/m", "cell": {"a": 10.017, "b": 6.069, "c": 5.831, "beta": 122.83}, "sites": [["Na", "4i", 0.2491, 0, 0.7042], ["Pb", "2a", 0, 0, 0], ["Ni", "2d", 0, 0.5, 0.5], ["F", "4i", 0.2825, 0, 0.1252], ["F", "8j", 0.0843, 0.2661, 0.3645]]}}, "notes_on_the_results": {"notes": ["Through its 5 F, Na shares edges with 2 Na, 1 Pb and 1 Ni, and corners with 3 Pb and 3 Ni. Through its 6 F, Pb shares edges with 2 Na, and corners with 6 Na and 6 Ni. Through its 6 F, Ni shares edges with 2 Na, and corners with 6 Na and 6 Pb.", "Occupations of the d shells' natural orbitals, out of 1 for each spin, with U = 2.4 eV on Ni: Ni, majority 1.00 × 5 and minority 1.00 × 3, 0.11, 0.10."]}, "run_times": {"relaxation_and_ground_state": ["The learned potential PET-OMat, first guess at the structure, which DFT may not use (10 atoms): 10 s on 4 vCPUs (AMD EPYC).", "r²SCAN+U single point, 10 runs: from 6 s (10 atoms, 48 k-points, light settings) to 16 s (10 atoms, 4×4×4 k-mesh, spin-polarised) on 4 vCPUs (Intel Xeon), summing to 2.0 min.", "r²SCAN+U single point, 2 runs (spin-polarised): 6 s (10 atoms, 294 k-points) and 17 s (20 atoms, 147 k-points) on 16 vCPUs.", "r²SCAN+U relaxation (10 atoms, 4×4×4 k-mesh, spin-polarised, 5 steps): 7 s on 16 vCPUs (Intel Xeon).", "r²SCAN+U single point with band energies, 3 runs (20 atoms, spin-polarised): from 10 s (24 k-points, bands at 10 k-points) to 36 s (147 k-points, bands at 79 k-points) on 16 vCPUs (Intel Xeon), summing to 62 s.", "r²SCAN+U+SOC single point with band energies, 2 runs (20 atoms, 24 k-points): 46 s (bands at 10 k-points) and 52 s (with a search for the band edges over many further k-points) on 16 vCPUs (Intel Xeon).", "Together these used 59 vCPU-minutes."]}}